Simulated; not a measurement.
{"formula": "HgTe", "space_group": "F-43m", "property": "the elastic constants, and the bulk, shear and Young's moduli", "method": {"name": "small strains, starting from the crystal as relaxed in revTPSS", "program": "VASP 6.6.1", "run_in": "revTPSS", "as_run": ["VASP strained the relaxed crystal, in revTPSS."], "in_general": "The cell is strained slightly along each independent direction, its atoms are relaxed, and the elastic constants are read from the stresses, in the ground state's own method and magnetic order. The moduli are Hill's means for a dense polycrystal at 0 K. They say how a perfect crystal gives at first, and nothing of when it yields or breaks. Our DFT code, VASP or ABINIT gives the forces and stresses, and our own scripts fit the constants to them. Outside our DFT code they also relax the atoms, and they correct VASP's stress for its cutoff."}, "notes": ["VASP strained the relaxed crystal, in revTPSS."], "values": {"bulk_modulus_in_GPa": 37, "shear_modulus_in_GPa": 13, "Young's_modulus_in_GPa": 35}, "structure": {"cell": {"a": 6.567}, "sites": [["Hg", "4a", 0, 0, 0], ["Te", "4c", 0.25, 0.25, 0.25]], "relaxed_in": "revTPSS", "starting_structure": "a measured one from the Crystallography Open Database"}, "notes_on_the_results": {"notes": ["Elastic constants in GPa (atoms relaxed under strains of about 2%): C₁₁ = 47.2, C₁₂ = 32.6, C₄₄ = 19.3.", "A polycrystal, by Hill's mean: bulk modulus 37.5 GPa, shear modulus 13.1 GPa, Young's modulus 35.1 GPa, Poisson's ratio 0.34."]}, "run_times": {"this_calculation": ["The learned potential PET-OMat, finite-difference Hessian to precondition DFT's relaxation, 2 runs (2 atoms): 14 to 17 s each on 4 vCPUs (Intel Xeon).", "VASP, revTPSS relaxation in a fixed cell for the elastic constants, 2 runs (2 atoms, 18×18×18 k-mesh, 3 steps): 10 to 12 min each on 16 vCPUs (AMD EPYC).", "Together these used 5.9 vCPU-hours."]}}